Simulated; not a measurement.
{"formula": "MgCN2", "space_group": "I-42d", "property": "effective masses", "method": {"name": "r²SCAN without spin–orbit coupling or phonons, as the bare bands' conductivity masses, averaged over each edge's carriers at 300 K", "program": "The DFT code and BoltzTraP2 26.3.1", "known_error": "We have no test on bands as narrow as its holes', whose masses depend strongly on the functional, and whose real carriers often hop as small polarons, while in our tests the electrons' masses of 12 semiconductors were 8% off HSE06's."}, "notes": ["A carrier's mass is the harmonic mean over directions.", "The distance to the next band is the least at one k-point, among the states within 0.1 eV of the edge.", "Coordinates of k are in the reciprocal axes of the conventional cell.", "The remaining notes are on the crystal's structure and ground state.", "The gap in r²SCAN is typically 20 to 30% too narrow, by our tests."], "structure": {"cell": {"a": 8.897, "c": 5.576}, "sites": [["Mg", "8d", 0.0502, 0.25, 0.125], ["C", "8d", 0.5662, 0.25, 0.125], ["N", "16e", 0.0687, 0.6939, 0.4248]], "relaxed_in": "r²SCAN", "starting_structure": "a guess, made by putting other elements into another crystal's structure, and relaxing or resizing it with learned potentials"}, "values": {"electron_mass_mₑ": 0.72, "electron_masses_by_direction_mₑ": {"in the ab plane": 0.67, "along c": 0.84}, "electron_density_of_states_mass_mₑ": 0.72, "effective_density_of_conduction_states_at_300_K_per_cm3": 1.5e+19, "conduction_bottom_at": "Γ", "distance_to_the_next_conduction_band_eV": 1.25, "hole_mass_mₑ": 4.0, "hole_masses_by_direction_mₑ": {"in the ab plane": 6.9, "along c": 2.2}, "hole_density_of_states_mass_mₑ": 11, "effective_density_of_valence_states_at_300_K_per_cm3": 9.3e+20, "valence_top_at": "near k = (0.14, 0.02, 0.4)", "distance_to_the_next_valence_band_eV": 0.0}, "ground_state": {"method": "r²SCAN", "program": "dft", "energy_above_hull_meV_per_atom": 94, "magnetic_order": "none"}, "notes_on_the_results": {"notes": ["The remaining notes are on the crystal's structure and ground state.", "The crystal lies 94 meV per atom above another structure of this formula, one from the Materials Project in space group R-3m."]}, "run_times": {"this_property": ["r²SCAN single point with band energies, 3 runs (16 atoms, 45 k-points): from 7 s (bands at 4 k-points) to 14 s (bands at 36 k-points) on 4 vCPUs (AMD EPYC), summing to 28 s.", "r²SCAN single point with band energies, 4 runs (16 atoms, 45 k-points): from 13 s (bands at 157 k-points) to 21 s (bands at 320 k-points) on 16 vCPUs (AMD EPYC), summing to 68 s.", "BoltzTraP2, band interpolation and Boltzmann transport (16 atoms, 6 bands, 411 irreducible k-points): 14 s on 4 vCPUs (AMD EPYC).", "Together these used 21 vCPU-minutes."]}}